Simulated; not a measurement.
{"formula": "BaTiO3", "space_group": "P4mm", "property": "point defect", "of": {"defect": "Ta on Ba's site"}, "method": {"name": "r²SCAN supercell at one k-point, searched from several starting structures in PBEsol, relaxed in VASP, given its energies by single points in our DFT code, corrected for its size, and set against HSE06's band edges, with VASP's changes of energy in a larger supercell of 130 atoms", "program": "VASP 6.6.1 for the supercells' structures, with our DFT code for their energies, our DFT code for the band edges and the permittivity, and pydefect 0.10.1 for the correction", "known_error": "Twenty-nine levels of Ti to Cu, nearly all in tetrahedral semiconductors, were 0.2 eV from measured ones on average, but both in gaps of over 3.5 eV were 0.8 too high; formation energies were 0.5 eV off for Schottky and Frenkel pairs, nearly all in halides, and a like calculation of neutral oxygen vacancies was 0.8 eV off; those tests had no larger supercell and no 4d or 5d guest. All those tests but the oxygen vacancies' had VASP's energies for the supercells, and not our DFT code's. The cells weren't relaxed again in our DFT code, which would usually change the energies only slightly."}, "notes": ["Charges from +3 to +1 were calculated, in a supercell of 60 atoms whose images lie 9.8 Å apart. There, at one mean-value k-point, away from Γ, VASP relaxed 14 defect structures with PBEsol, and then, with r²SCAN, the best at each charge that the defect held. A relaxation stops, often at its first step in the second functional, once it is predicted to gain under 4 meV more in the first or 8 meV in the second, and that gain is counted. One that runs out of steps may have up to 50 meV left. The size correction (after Kumagai and Oba) uses a static permittivity taken as 21 to over 200 by axis. In our DFT code's perturbation theory with r²SCAN a polar vibration is imaginary, at 129i cm⁻¹, so the crystal has no static permittivity of its own, and that vibration is taken as real and very soft.", "Where Ta has a partly filled d or f shell, its levels are less sure, since r²SCAN misplaces such a shell.", "Each charge's spin was chosen at a k-point that splits degenerate levels, and in PBEsol unless another came close there, so a higher one may be the true one. Only the nearest neighbours are listed, so longer bonds may be left out. In such a compound of Ti, HSE06's gap may be too wide as well as too narrow, and the levels' depths err with it. The edges' error also passes into the formation energies of charged states, and of those with a shallow or localised carrier.", "Spin–orbit coupling is left out, though it is strong in the 5d shell of Ta, so any level or spin that involves that shell is less sure.", "The remaining notes are on the crystal's structure and ground state.", "The gap in r²SCAN is typically 20 to 30% too narrow, by our tests."], "caution": "Some of these results are doubtful; see the notes after them.", "values": {"host_band_gap_eV": 3.31, "stable_charges": [3, 2], "further_charges_may_be_stable": true, "transition_levels": [{"charges": "+3/+2", "above_valence_band_eV": null, "below_conduction_band_eV": null}], "formation_energy_with_fermi_level_at_valence_band_top_eV": {"+3": -6.54, "+2": null}, "formation_energy_with_fermi_level_in_mid_gap_eV": -1.57, "growth_for_these_energies": {"favours_the_defect": "most", "chemical_potentials_from_elements_at_0_K_eV": {"Ta": -0.61, "Ba": -2.23}, "in_equilibrium_with": ["solid Ba₂Ti₁₃O₂₂ from the Materials Project", "solid Ba₂Ti₆O₁₃ from the Materials Project", "solid Ba₃Ti₂TaO₉ (structure by analogy)"]}}, "structure": {"cell": {"a": 3.972, "c": 4.113}, "sites": [["Ba", "1a", 0, 0, 0], ["Ti", "1b", 0.5, 0.5, 0.4819], ["O", "1b", 0.5, 0.5, 0.0391], ["O", "2c", 0.5, 0, 0.5222]], "relaxed_in": "r²SCAN", "starting_structure": "a measured one from the Crystallography Open Database"}, "ground_state": {"method": "r²SCAN", "program": "our DFT code", "energy_above_hull_meV_per_atom": 0, "magnetic_order": "none"}, "notes_on_the_results": {"notes": ["By its imaginary polar vibration the perfect crystal would distort at 0 K, and these numbers are for the undistorted form.", "Aligned by the mean electrostatic potential, HSE06's valence-band top lies 0.71 eV below r²SCAN's, and its conduction-band bottom 0.42 eV above r²SCAN's, whose gap is 2.18 eV with the supercell's settings. Unless it is said below, a deep level stays put while those edges move, so its depth changes by that edge's shift.", "The formation energies and levels are from single points in our DFT code with r²SCAN, at the same k-point, on the structures that VASP relaxed: the perfect cell's and the defect's at a charge of +3. The elements' energies are our DFT code's too, as the chemical potentials are. The structures, the spins, the orbitals that decide which states count, the band masses and the changes in the larger supercell are VASP's. So are r²SCAN's own gap and band edges above.", "With r²SCAN, VASP also relaxed the states that are stable or nearly so in a larger supercell, of 130 atoms whose images lie 12.6 Å apart, and corrected them likewise. That changed their energies by −0.26 eV at +3. The results include those changes, while the structures and any other state's energy are the first cell's. Counting from the valence-band top, the first cell alone gave (+3/+2) not settled; (+2/+1) not settled; (+1/0) not settled. A still larger cell might move the formation energy by up to as much again, either way.", "The level (+3/+2) isn't settled: at a charge of +2, not every starting structure settled in the search for a distortion that traps its electron. It isn't known whether the defect can turn negative.", "At a charge of +3, it has 6 O at 1.92 to 2.62 Å, where Ba had 12 O at 2.79 to 2.93 Å (of which 6 O are now 3.04 to 3.80 Å away), and lies 1.0 Å off the site, and one O atom has moved 0.8 Å towards the defect's site.", "These further numbers aren't settled. At a charge of +2 the search for a trapped electron found one that is bound by 0.37 eV, but without the electron that structure relaxes in PBEsol to 0.18 eV below the counted one at +3. The distortion that traps the electron costs 0.45 eV, so that its light would peak at 2.48 eV. With a calculated band mass of 0.67 free-electron masses, a hydrogen-like model would bind the electron at a charge of +2 by under 0.01 eV.", "Whether a charge more negative than +2 is stable isn't known, since that turns on an energy that this method can't give.", "These numbers aren't settled, and are only for information. With the Fermi level at the valence-band top, the formation energy came out at −3.24 eV or less at a charge of +2, 0.07 eV or less at +1 and 3.38 eV or less at 0. A bound isn't a run's energy, but that of the next charge with a weakly bound carrier added.", "O₂ is taken as no richer than at 1000 K and 1 bar, and all else is at 0 K. With the Fermi level less than 2.18 eV above the valence-band top its energy is below zero, so it would form until it had pushed the Fermi level back.", "Another form of this crystal is 2 meV per atom lower, so this one may be unstable to a distortion that this supercell can't hold."]}, "run_times": {"this_property": ["Our DFT code, r²SCAN single point, 3 runs: from 5 s (5 atoms, 128 k-points) to 20 s (60 atoms, 1 k-point, charged cell) on 4 vCPUs, summing to 40 s.", "Our DFT code, HSE06 single point (5 atoms, 128 k-points): 11 s on 16 vCPUs (AMD EPYC).", "Our DFT code, r²SCAN single point with band energies (5 atoms, 250 k-points, bands at 4 k-points): 5 s on 4 vCPUs (AMD EPYC).", "Our DFT code, r²SCAN DFPT Γ-point phonons, permittivity and Born charges with their ground state (5 atoms, 250 k-points, further k-points of its own for the field's response): 31 s on 4 vCPUs (Intel Xeon).", "pydefect, finite-size charge corrections, 25 runs: 2 to 13 s each on 4 vCPUs (AMD EPYC), summing to 1.8 min.", "Its runs, timed or not, include those on the perfect crystal, and any on an element, but not those behind its hull of competing phases."]}}